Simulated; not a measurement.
{"formula": "HfZrFeGe2", "space_group": "C2/m", "property": "relaxed structure and formation energy", "method": {"name": "r²SCAN", "program": "dft", "known_error": "On magnetic metals in our tests, it missed measured formation enthalpies by 0.08 eV per atom and volumes by 2% on average. Its competing phases and elements may have used any of our builds. Put on one zero, their energies agreed within 0.13 meV per atom in nine of ten, but about one magnetic run in fifty ended in another state."}, "notes": ["A learned potential took the relaxation's first steps, and DFT finished it. No distortion of lower symmetry was looked for, except any that an order of spins or orbitals brings, so the crystal may be unstable against one.", "The values with spin–orbit coupling rest on a further run, with no atom moved and the spins started along c. All the others leave it out.", "The hull is built from a list of measured and predicted phases of these elements, in the same method. Most of those were relaxed by a learned potential and then loosely by DFT, which in a few left the potential's cell as it was.", "In our tests the cohesive energies of 22 transition metals missed by 0.4 eV per atom on average, and a compound carries its elements' errors in proportion.", "The states at the Fermi level are averaged over about 0.1 eV.", "A label such as Ge1 counts that element's sites, in the structure's order.", "Our list of phases has no other structure of this formula, so none was compared.", "r²SCAN puts the magnetic metals Cr, Fe and Co too low in energy beside many of their compounds, so one that has been made can seem unstable, most of all where that element is among its competing phases. In our tests, the formation energies of CoSb, Co₂P, Zr₂Co, HfCo₂, FeGe, FeSi and Cr₃Si lay about 0.1 to 0.2 eV per atom above measured ones, but those of Pt's alloys with Cr or Fe (CrPt₃, FePt, FePt₃ and Fe₃Pt) lay about as far below.", "A non-collinear magnetic order, of which none was calculated, may be lower.", "r²SCAN can give a metal moments that are too large, or that the real one lacks, and can choose the wrong order."], "caution": "Some of these results are doubtful; see the notes after them.", "structure": {"cell": {"a": 10.06, "b": 3.95, "c": 9.691, "beta": 118.1}, "sites": [["Hf", "4i", 0.0064, 0, 0.33], ["Zr", "4i", 0.1873, 0, 0.1007], ["Fe", "4i", 0.2848, 0, 0.6332], ["Ge", "4i", 0.3544, 0, 0.424], ["Ge", "4i", 0.4798, 0, 0.1225]], "relaxed_in": "r²SCAN", "before_relaxation": {"source": "a calculated one from the Open Quantum Materials Database", "space_group": "C2/m", "cell": {"a": 10.005, "b": 3.99, "c": 9.625, "beta": 118.27}, "sites": [["Hf", "4i", 0.0051, 0, 0.3315], ["Zr", "4i", 0.1847, 0, 0.0997], ["Fe", "4i", 0.2777, 0, 0.6244], ["Ge", "4i", 0.3518, 0, 0.4228], ["Ge", "4i", 0.4832, 0, 0.1285]]}}, "values": {"formation_energy_eV_per_atom": -0.635, "energy_above_hull_meV_per_atom": 49, "cohesive_energy_eV_per_atom": 5.53, "band_gap_eV": 0.0, "states_at_fermi_level_per_eV_per_atom": 0.41, "unenhanced_sommerfeld_coefficient_mJ_per_K2_per_mol_of_atoms": 0.97, "density_g_per_cm3": 9.21, "volume_Å3_per_atom": 16.98, "magnetic_order": "antiferromagnetic", "kind_of_order_is_decided_in_this_method": true, "net_moment_μB_per_formula_unit": 0.0, "formation_energy_with_spin_orbit_eV_per_atom": -0.636, "band_gap_with_spin_orbit_eV": 0.0, "states_at_fermi_level_with_spin_orbit_per_eV_per_atom": 0.41, "dimensions_of_bonding": 3, "is_polar": false, "nearest_neighbours_Å": {"Fe–Ge": 2.33, "Hf–Ge": 2.74, "Zr–Ge": 2.77}, "neighbours": {"Hf": "7 Ge (2 at 2.74, 4 at 2.90 and 1 at 3.17 Å), 4 Fe (2 at 2.78, 1 at 2.95 and 1 at 3.11 Å), 1 Hf at 3.36 Å and 4 Zr (1 at 3.47, 2 at 3.52 and 1 at 3.68 Å)", "Zr": "6 Ge at 2.77 to 2.95 Å, 2 Fe at 3.15 Å, 3 Zr (1 at 3.33 and 2 at 3.41 Å) and 4 Hf (1 at 3.47, 2 at 3.52 and 1 at 3.68 Å)", "Fe": "4 Ge (2 at 2.33, 1 at 2.43 and 1 at 2.44 Å), 4 Hf (2 at 2.78, 1 at 2.95 and 1 at 3.11 Å), 2 Fe at 3.06 Å and 2 Zr at 3.15 Å", "Ge1": "3 Fe (2 at 2.33 and 1 at 2.44 Å), 1 Ge at 2.59 Å, 1 Zr at 2.77 Å and 5 Hf (4 at 2.90 and 1 at 3.17 Å)", "Ge2": "1 Fe at 2.43 Å, 1 Ge at 2.59 Å, 2 Hf at 2.74 Å and 5 Zr (2 at 2.83, 1 at 2.85 and 2 at 2.95 Å)"}, "lowest_mixture_of_other_formulas": [{"formula": "HfFeGe", "space_group": "Pnma", "share_of_atoms": 0.6, "formation_energy_eV_per_atom": -0.557, "structure_is_from": "our own calculations"}, {"formula": "ZrGe", "space_group": "Pnma", "share_of_atoms": 0.4, "formation_energy_eV_per_atom": -0.875, "structure_is_from": "the Materials Project"}], "energy_above_that_mixture_meV_per_atom": 49}, "notes_on_the_results": {"notes": ["The formation energy is relative to hcp Hf, ω-Zr (lower in r²SCAN than its usual form), ferromagnetic bcc Fe and diamond Ge.", "Against the structure on which the magnetic orders were first compared, the lowest one's relaxation strains the crystal by up to 2.9% and shifts atoms by up to 0.09 Å."]}, "run_times": {"relaxation_and_ground_state": ["The learned potential PET-OMat, first guess at the structure, which DFT may not use (10 atoms): 7 s on 4 vCPUs (Intel Xeon).", "r²SCAN single point, 2 runs (10 atoms): 17 s (64 k-points, spin-polarised) and 19 s (240 k-points, light settings) on 4 vCPUs (AMD EPYC).", "r²SCAN single point, 28 runs (spin-polarised): from 8 s (10 atoms, 240 k-points, light settings) to 1.9 min (20 atoms, 400 k-points) on 16 vCPUs (AMD EPYC), summing to 14 min.", "r²SCAN relaxation, 5 runs: from 21 s (10 atoms, 240 k-points, 7 steps) to 1.8 min (40 atoms, 64 k-points, spin-polarised, 7 steps) on 16 vCPUs (AMD EPYC), summing to 5.2 min.", "r²SCAN single point with band energies (20 atoms, 400 k-points, bands at 370 k-points, spin-polarised): 3.2 min on 16 vCPUs (AMD EPYC).", "r²SCAN single point with density of states (20 atoms, 72 k-points, 576-point k-mesh for the density of states, spin-polarised): 64 s on 16 vCPUs (AMD EPYC).", "r²SCAN+SOC single point with density of states (20 atoms, 72 k-points, 576-point k-mesh for the density of states): 5.8 min on 16 vCPUs (AMD EPYC).", "Together these used 7.9 vCPU-hours."]}}